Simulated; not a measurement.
{"material": "amorphous Al₀.₆Ti₀.₄O₁.₇ on GaSb", "family": "amorphous insulators on silicon, germanium and other cubic channels", "design": {"channel": "GaSb", "host": "Al", "guest": "Ti", "share": 0.4, "nitrogen": 0}, "what": "one cell of amorphous Al₀.₆Ti₀.₄O₁.₇", "formula": "Al26Ti17O73", "method": "Quenched from the melt with the learned potential PET-MAD, which also gave the vibrations, and relaxed with its cell in r²SCAN (our DFT code). The gap with vibrations is from one snapshot, so its difference from the gap at rest is noisy. A gap is at Γ. It passes over one filled level for every 20 anions, and up to as many empty ones that are spread over fewer than ten atoms. The optical permittivity is from r²SCAN in VASP.", "check_against_measurements": {"summary": "This method failed its check, against internal photoemission from one group on 12 channels and photoemission from seven groups on silicon. Between channels, a change in the insulator's conduction edge over the channel's valence edge was 0.68 eV off (root mean square), where 0.5 was allowed and predicting no change gives 0.70. A change of insulator was 0.69 eV off for electrons, against 0.64, and 0.87 for holes, against 0.92. Without silica, both were about twice as far off as predicting no change. Against internal photoemission, the conduction edges of insulators other than silica lay 0.5 eV too low on silicon, on average, and 0.5 eV too high on germanium. Barriers for holes were 0.7 eV too high on average, and Al₂O₃'s and HfO₂'s on silicon 0.9 to 2.3 eV too high. Nine of the alloy channels weren't compared, SiGe among them. The channel's gap, which the barrier for electrons subtracts, is unchecked, as are the density, the permittivity and the bonds.", "properties": {}}, "caveats": ["By our own rule, a cell is partly crystallised if its cations' strongest Bragg peak is over half a perfect crystal's. Glassy ones have 0.15 to 0.4 of it, and some lie between.", "The hybrid's gaps of these glasses can miss those of real films by about 2 eV either way. Silica's is 9.9 eV against a measured 8.9 (Afanas'ev and Stesmans, 2000)."], "quench_ps": 13.8, "partly_crystallised": false, "density_g_cm3": 3.032, "optical_permittivity_zz": 3.366, "gap_ev": {"r2scan": 3.49, "hse06": 4.815, "dielectric_dependent_pbe0": 6.063, "dielectric_dependent_pbe0_with_vibrations": 5.922}, "cations": {"Al": {"anions_around": 4.5, "median_bond_angstrom": 1.801}, "Ti": {"anions_around": 5.294, "median_bond_angstrom": 1.928}}, "largest_force_left_ev_angstrom": 0.041, "structure_from_learned_potential": {"lattice_angstrom": [[11.405, 0.0, 0.0], [0.0, 11.405, 0.0], [0.0, 0.0, 11.405]], "sites_fractional": [["O", 0.045, 0.0873, 0.8575], ["Ti", 0.3034, 0.1397, 0.422], ["O", 0.0526, 0.9321, 0.6494], ["Al", 0.4016, 0.2374, 0.8626], ["Al", 0.7266, 0.0607, 0.8411], ["O", 0.8262, 0.2919, 0.6685], ["O", 0.2977, 0.491, 0.3942], ["Al", 0.4775, 0.4938, 0.7341], ["Al", 0.8967, 0.1033, 0.4178], ["O", 0.2228, 0.4206, 0.7067], ["O", 0.0404, 0.5844, 0.7744], ["O", 0.7968, 0.6964, 0.7839], ["O", 0.865, 0.1572, 0.2795], ["O", 0.3696, 0.6032, 0.7785], ["Ti", 0.4813, 0.7739, 0.252], ["O", 0.8094, 0.1936, 0.8962], ["O", 0.1186, 0.8273, 0.4556], ["Al", 0.4137, 0.5209, 0.1561], ["O", 0.0919, 0.3588, 0.3396], ["O", 0.3978, 0.2597, 0.393], ["O", 0.0409, 0.5364, 0.1765], ["Ti", 0.1538, 0.4988, 0.305], ["O", 0.2184, 0.6678, 0.6394], ["Al", 0.9882, 0.4745, 0.8912], ["O", 0.4497, 0.082, 0.1255], ["O", 0.981, 0.196, 0.5039], ["Al", 0.3192, 0.3383, 0.6188], ["Al", 0.1146, 0.6861, 0.5255], ["O", 0.2364, 0.9857, 0.0263], ["Ti", 0.1452, 0.5991, 0.0567], ["O", 0.2207, 0.2676, 0.5279], ["Al", 0.9474, 0.7051, 0.7496], ["Ti", 0.4378, 0.5365, 0.4426], ["O", 0.4633, 0.0762, 0.8257], ["O", 0.6844, 0.9138, 0.774], ["Al", 0.7438, 0.7123, 0.1596], ["O", 0.7845, 0.5179, 0.5362], ["O", 0.5953, 0.2171, 0.2823], ["O", 0.0083, 0.329, 0.8225], ["O", 0.6476, 0.023, 0.9698], ["Ti", 0.6433, 0.7606, 0.7768], ["O", 0.8457, 0.4862, 0.8026], ["Ti", 0.4423, 0.7032, 0.9157], ["O", 0.5681, 0.2306, 0.5522], ["Al", 0.3326, 0.008, 0.2044], ["O", 0.9745, 0.6098, 0.9873], ["Al", 0.9691, 0.8646, 0.5294], ["Al", 0.9906, 0.9613, 0.7864], ["O", 0.3399, 0.85, 0.1868], ["O", 0.1717, 0.0515, 0.4956], ["O", 0.7629, 0.5857, 0.0626], ["O", 0.512, 0.2382, 0.978], ["Ti", 0.2031, 0.5515, 0.7746], ["Al", 0.7742, 0.3126, 0.9879], ["O", 0.6211, 0.718, 0.9242], ["O", 0.2862, 0.6981, 0.9732], ["O", 0.1142, 0.7693, 0.0724], ["O", 0.0935, 0.5945, 0.4081], ["O", 0.9809, 0.8232, 0.8584], ["Al", 0.3703, 0.7207, 0.651], ["Ti", 0.7602, 0.2675, 0.2654], ["O", 0.5119, 0.8277, 0.3905], ["O", 0.339, 0.8566, 0.576], ["O", 0.2376, 0.9964, 0.7726], ["O", 0.455, 0.6133, 0.2743], ["O", 0.566, 0.9728, 0.5763], ["Ti", 0.7395, 0.502, 0.386], ["O", 0.6069, 0.7822, 0.1641], ["O", 0.1566, 0.4967, 0.9327], ["Al", 0.5513, 0.2918, 0.4097], ["Al", 0.1184, 0.9651, 0.3789], ["Al", 0.2618, 0.8358, 0.0467], ["O", 0.4434, 0.3934, 0.8453], ["O", 0.9027, 0.3961, 0.014], ["O", 0.4343, 0.4389, 0.5942], ["O", 0.4539, 0.6546, 0.5408], ["O", 0.0039, 0.4306, 0.5832], ["O", 0.981, 0.7213, 0.5989], ["Al", 0.8648, 0.4435, 0.6467], ["Ti", 0.4951, 0.0154, 0.974], ["Al", 0.5172, 0.4048, 0.9815], ["Ti", 0.4997, 0.1175, 0.6642], ["O", 0.4714, 0.5636, 0.0136], ["O", 0.7502, 0.6353, 0.3024], ["O", 0.3917, 0.234, 0.7039], ["Ti", 0.93, 0.2072, 0.7864], ["O", 0.7348, 0.3093, 0.429], ["O", 0.4344, 0.8605, 0.974], ["O", 0.8221, 0.4249, 0.2499], ["O", 0.3988, 0.0197, 0.3532], ["O", 0.6676, 0.415, 0.9378], ["O", 0.2671, 0.2075, 0.9193], ["O", 0.6625, 0.1297, 0.7122], ["Al", 0.5375, 0.2261, 0.135], ["Al", 0.9689, 0.7664, 0.0115], ["Al", 0.723, 0.2275, 0.5725], ["Ti", 0.7249, 0.9759, 0.6167], ["O", 0.3724, 0.0676, 0.5608], ["O", 0.5736, 0.4518, 0.3945], ["O", 0.1999, 0.0509, 0.2778], ["O", 0.7738, 0.0932, 0.511], ["O", 0.9651, 0.9675, 0.4044], ["O", 0.7019, 0.2559, 0.1089], ["O", 0.2587, 0.5379, 0.1627], ["Al", 0.1978, 0.0771, 0.9049], ["Al", 0.4471, 0.9349, 0.4806], ["O", 0.8149, 0.8675, 0.5601], ["O", 0.8588, 0.0347, 0.7484], ["Al", 0.8918, 0.5063, 0.1241], ["Ti", 0.7268, 0.5628, 0.8891], ["Ti", 0.2228, 0.9648, 0.6234], ["Ti", 0.07, 0.3211, 0.4945], ["O", 0.8581, 0.7979, 0.1058], ["O", 0.6105, 0.5649, 0.7662], ["O", 0.4775, 0.3806, 0.1367], ["O", 0.4794, 0.7758, 0.7571]]}, "structure_after_r2scan": {"lattice_angstrom": [[11.395, -0.198, -0.066], [-0.198, 11.788, 0.261], [-0.066, 0.261, 10.948]], "sites_fractional": [["O", 0.049, 0.0824, 0.8573], ["Ti", 0.3002, 0.1408, 0.4115], ["O", 0.0525, 0.9305, 0.6463], ["Al", 0.3962, 0.2447, 0.8767], ["Al", 0.7345, 0.0642, 0.848], ["O", 0.8128, 0.3008, 0.6726], ["O", 0.2978, 0.4771, 0.4023], ["Al", 0.4671, 0.4996, 0.7388], ["Al", 0.9179, 0.1292, 0.4538], ["O", 0.2093, 0.4153, 0.6695], ["O", 0.038, 0.5884, 0.7616], ["O", 0.7937, 0.6959, 0.7776], ["O", 0.8956, 0.1985, 0.3122], ["O", 0.3554, 0.5999, 0.7727], ["Ti", 0.4845, 0.7723, 0.2568], ["O", 0.8186, 0.1937, 0.8911], ["O", 0.0988, 0.8376, 0.4297], ["Al", 0.4176, 0.5116, 0.1599], ["O", 0.0855, 0.361, 0.374], ["O", 0.3955, 0.2564, 0.3668], ["O", 0.0448, 0.5241, 0.1751], ["Ti", 0.1531, 0.492, 0.3107], ["O", 0.2095, 0.6711, 0.6247], ["Al", 0.9871, 0.4728, 0.8842], ["O", 0.4574, 0.0735, 0.1207], ["O", 0.994, 0.2012, 0.5774], ["Al", 0.3287, 0.3313, 0.6187], ["Al", 0.104, 0.7008, 0.5061], ["O", 0.2451, 0.974, 0.0358], ["Ti", 0.1529, 0.5916, 0.0508], ["O", 0.2352, 0.2545, 0.5278], ["Al", 0.9448, 0.7066, 0.7425], ["Ti", 0.4369, 0.5335, 0.4422], ["O", 0.4652, 0.0598, 0.8341], ["O", 0.6832, 0.9145, 0.7789], ["Al", 0.7404, 0.7101, 0.1509], ["O", 0.7701, 0.523, 0.5357], ["O", 0.6045, 0.21, 0.288], ["O", 0.0086, 0.3317, 0.8121], ["O", 0.6572, 0.0204, 0.9806], ["Ti", 0.6451, 0.7661, 0.7746], ["O", 0.8445, 0.491, 0.7978], ["Ti", 0.4459, 0.6965, 0.916], ["O", 0.5573, 0.2291, 0.5507], ["Al", 0.3272, 0.0029, 0.1941], ["O", 0.9791, 0.6056, 0.9832], ["Al", 0.9619, 0.8742, 0.5219], ["Al", 0.99, 0.9615, 0.7859], ["O", 0.3441, 0.8465, 0.1965], ["O", 0.1686, 0.053, 0.4901], ["O", 0.7647, 0.5869, 0.0541], ["O", 0.5184, 0.245, 0.9773], ["Ti", 0.192, 0.5446, 0.7488], ["Al", 0.7796, 0.309, 0.9784], ["O", 0.6221, 0.7227, 0.9278], ["O", 0.2941, 0.6865, 0.9856], ["O", 0.1225, 0.7574, 0.0688], ["O", 0.1061, 0.6034, 0.3957], ["O", 0.9807, 0.8191, 0.8535], ["Al", 0.3638, 0.7205, 0.6424], ["Ti", 0.7706, 0.2745, 0.2727], ["O", 0.5131, 0.835, 0.3948], ["O", 0.3322, 0.858, 0.5727], ["O", 0.2386, 0.9911, 0.7801], ["O", 0.4515, 0.6134, 0.2735], ["O", 0.5639, 0.9815, 0.5762], ["Ti", 0.7293, 0.4993, 0.3815], ["O", 0.609, 0.7845, 0.162], ["O", 0.1566, 0.4961, 0.9193], ["Al", 0.5456, 0.2921, 0.4003], ["Al", 0.1085, 0.9789, 0.3664], ["Al", 0.2722, 0.8247, 0.0492], ["O", 0.4277, 0.3984, 0.8545], ["O", 0.9045, 0.3973, 0.0109], ["O", 0.4408, 0.4357, 0.5995], ["O", 0.4451, 0.6514, 0.5366], ["O", 0.9927, 0.4417, 0.5805], ["O", 0.9729, 0.7294, 0.5853], ["Al", 0.8535, 0.4455, 0.6426], ["Ti", 0.5046, 0.9953, 0.9808], ["Al", 0.5228, 0.4041, 0.9853], ["Ti", 0.4948, 0.1138, 0.671], ["O", 0.4797, 0.5591, 0.0133], ["O", 0.7378, 0.6312, 0.296], ["O", 0.3954, 0.2308, 0.7168], ["Ti", 0.9386, 0.2092, 0.7676], ["O", 0.7285, 0.319, 0.4332], ["O", 0.4322, 0.8465, 0.9758], ["O", 0.8176, 0.4311, 0.246], ["O", 0.3911, 0.0204, 0.3506], ["O", 0.6718, 0.4124, 0.9342], ["O", 0.2658, 0.1974, 0.9334], ["O", 0.66, 0.1289, 0.7172], ["Al", 0.5493, 0.215, 0.1351], ["Al", 0.9759, 0.757, 0.0104], ["Al", 0.7111, 0.2304, 0.5796], ["Ti", 0.7239, 0.9833, 0.6166], ["O", 0.3695, 0.0665, 0.5647], ["O", 0.564, 0.4473, 0.3863], ["O", 0.1987, 0.0592, 0.2634], ["O", 0.7783, 0.11, 0.5194], ["O", 0.9615, 0.9958, 0.4109], ["O", 0.7142, 0.2484, 0.1096], ["O", 0.2606, 0.519, 0.1621], ["Al", 0.1993, 0.0694, 0.9116], ["Al", 0.445, 0.9391, 0.4788], ["O", 0.809, 0.8789, 0.5586], ["O", 0.8586, 0.0338, 0.7496], ["Al", 0.8944, 0.5068, 0.1173], ["Ti", 0.7256, 0.5622, 0.8844], ["Ti", 0.2244, 0.9674, 0.6243], ["Ti", 0.0869, 0.3336, 0.5379], ["O", 0.8662, 0.7866, 0.1059], ["O", 0.5987, 0.5714, 0.7725], ["O", 0.485, 0.3779, 0.1435], ["O", 0.4777, 0.7694, 0.7518]]}, "run_times": ["r²SCAN and HSE06 on the channel's crystal in our DFT code (8 atoms): 64 s on 16 vCPUs (AMD EPYC).", "melt, quench and vibrations of the glass with PET-MAD, 6 runs (116 atoms): 2,642 to 3,675 s each on 4 vCPUs (AMD EPYC).", "r²SCAN relaxation of the glass in our DFT code, 6 runs (116 atoms): 158 to 396 s each on 16 vCPUs (AMD EPYC, Intel Xeon).", "levels of the glass in our DFT code, once with HSE06 and twice with dielectric-dependent PBE0, 6 runs (116 atoms): 231 to 496 s each on 16 vCPUs (AMD EPYC, Intel Xeon).", "melt and quench of the insulator on the channel with PET-MAD, 10 runs (270 atoms): 803 to 1,779 s each on 16 vCPUs (AMD EPYC, Intel Xeon).", "r²SCAN relaxation of the stack in our DFT code, 10 runs (270 atoms): 273 to 785 s each on 16 vCPUs (AMD EPYC, Intel Xeon)."]}